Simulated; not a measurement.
{"formula": "Sr2LaGaO5", "space_group": "Fmmm", "property": "point defect", "of": {"defect": "Ga on La's site"}, "method": {"name": "r²SCAN supercell at one k-point, searched from several starting structures in PBEsol, relaxed in VASP, given its energies by single points in our DFT code, corrected for its size, and set against HSE06's band edges", "program": "VASP 6.6.1 for the supercells' structures, with our DFT code for their energies, our DFT code for the band edges and the permittivity, and pydefect 0.10.1 for the correction", "known_error": "This sort of defect wasn't checked systematically, but donors' levels deeper than 0.1 eV were 0.4 eV from measured ones on average, and anion vacancies' 0.6 eV, and localised holes were up to 0.8 eV too deep; formation energies were 0.5 eV off for Schottky and Frenkel pairs, nearly all in halides, and a like calculation of neutral oxygen vacancies was 0.8 eV off. All those tests but the oxygen vacancies' had VASP's energies for the supercells, and not our DFT code's. The cells weren't relaxed again in our DFT code, which would usually change the energies only slightly. A capture's relaxation and emission peak are more sensitive to that."}, "notes": ["Charges from +2 to −2 were calculated, in a supercell of 72 atoms whose images lie 9.7 Å apart. There, at one mean-value k-point, away from Γ, VASP relaxed 19 defect structures with PBEsol, and then, with r²SCAN, the best at each charge that the defect held. A relaxation stops, often at its first step in the second functional, once it is predicted to gain under 4 meV more in the first or 8 meV in the second, and that gain is counted. One that runs out of steps may have up to 50 meV left. The size correction (after Kumagai and Oba) uses a static permittivity of 36 to 53 by axis.", "The remaining notes are on the crystal's structure and ground state.", "The gap in r²SCAN is typically 20 to 30% too narrow, by our tests."], "caution": "Some of these results are doubtful; see the notes after them.", "values": {"host_band_gap_eV": 4.99, "stable_charges": [2, 1, 0, -2], "transition_levels": [{"charges": "+2/+1", "above_valence_band_eV": null, "below_conduction_band_eV": null}, {"charges": "+1/0", "above_valence_band_eV": 0.8, "below_conduction_band_eV": 4.19, "kind": "hole localised at the defect"}, {"charges": "0/-2", "above_valence_band_eV": 2.91, "below_conduction_band_eV": 2.08}], "formation_energy_with_fermi_level_at_valence_band_top_eV": {"+2": null, "+1": 0.7, "0": 1.51, "-1": 4.68, "-2": 7.33}, "formation_energy_with_fermi_level_in_mid_gap_eV": 1.51, "growth_for_these_energies": {"favours_the_defect": "most", "chemical_potentials_from_elements_at_0_K_eV": {"Ga": -0.06, "La": -3.59}, "in_equilibrium_with": ["solid SrO from the Materials Project", "solid SrLaGaO₄ from the Materials Project", "solid Sr₄Ga₂O₇ (structure by analogy)"]}, "opposite_growth": {"chemical_potentials_from_elements_at_0_K_eV": {"Ga": -4.13, "La": -7.56}, "in_equilibrium_with": ["solid SrO from the Materials Project", "solid SrLaGaO₄ from the Materials Project", "solid La₃GaO₆ from the Materials Project"], "adds_to_formation_energy_eV": 0.1}, "unpaired_electrons": {"+2": null, "+1": 1, "0": 0, "-2": 0}, "capture_of_a_carrier": {"charge_before": -2, "captures": "hole", "zero_phonon_line_eV": 2.65, "relaxation_energy_eV": null, "mean_phonon_energy_meV": null, "huang_rhys_factor": null, "classical_barrier_to_nonradiative_capture_eV": null, "emission_peak_if_radiative_eV": null, "emission_width_at_300_K_eV": null}}, "structure": {"cell": {"a": 9.583, "b": 9.702, "c": 11.353}, "sites": [["Sr", "8f", 0.25, 0.25, 0.25], ["Sr", "8g", 0.1734, 0, 0], ["La", "8h", 0, 0.3208, 0], ["Ga", "8i", 0, 0, 0.2486], ["O", "8e", 0.25, 0.25, 0], ["O", "16m", 0, 0.1474, 0.1463], ["O", "16n", 0.1429, 0, 0.356]], "relaxed_in": "r²SCAN", "starting_structure": "a calculated one from the Materials Project"}, "ground_state": {"method": "r²SCAN", "program": "our DFT code", "energy_above_hull_meV_per_atom": 4, "magnetic_order": "none"}, "notes_on_the_results": {"notes": ["Aligned by the mean electrostatic potential, HSE06's valence-band top lies 0.73 eV below r²SCAN's, and its conduction-band bottom 0.28 eV above r²SCAN's, whose gap is 3.98 eV with the supercell's settings. Unless it is said below, a deep level stays put while those edges move, so its depth changes by that edge's shift.", "The formation energies and levels are from single points in our DFT code with r²SCAN, at the same k-point, on the structures that VASP relaxed: the perfect cell's and the defect's at charges of +2, +1, 0, −1 and −2, and also as the trapped hole distorts it. The elements' energies are our DFT code's too, as the chemical potentials are. The structures, the spins, the orbitals that decide which states count and the relaxation that follows a capture are VASP's. So are r²SCAN's own gap and band edges above, and the energy by which the perfect crystal traps a carrier, which therefore compares only roughly with the energies here.", "The level (+2/+1) isn't settled, since if the localised hole comes out too deep, it comes out too near the valence band. At the level (+1/0) the hole is localised on a single O (one with 1 Ga and 4 Sr neighbours). Its energy is taken from the orbital that it empties, in the distorted cell with that orbital filled, since r²SCAN would spread it out, and moves with the valence-band top from r²SCAN to HSE06. The level (0/−2) takes more than one electron at once (negative U), and there the charge −1 lies 0.26 eV higher.", "At a charge of 0, it has 5 O at 1.88 to 2.37 Å, where La had 8 O at 2.36 to 2.75 Å (of which 3 O are now 3.37 to 3.67 Å away), and lies 0.6 Å off the site, and 2 O atoms have moved 0.7 to 0.9 Å towards the defect's site. At a charge of +2, it has 5 O at 1.84 to 2.55 Å, where La had 8 O at 2.36 to 2.75 Å (of which 3 O are now 3.11 to 3.85 Å away), and lies 0.9 Å off the site, and one O atom has moved 2.2 Å off its site, and two O have formed a bond of 1.51 Å. At a charge of −2, it has 3 O at 2.03 to 2.38 Å, where La had 8 O at 2.36 to 2.75 Å (of which 5 O are now 3.08 to 3.48 Å away), and lies 0.4 Å off the site. At a charge of +1 the defect has the localised hole. 68% of its orbital is on one O, with 19% on another O nearby. The first O's bond to Ga, of 1.88 Å, lengthens by 0.02 Å, and its 4 bonds to Sr, of 2.58 to 2.84 Å, lengthen by between 0.11 and 0.57 Å. The O moves 0.38 Å relative to those neighbours.", "These energies put the crystal 4 meV per atom above its competing phases of other formulas, which is within the functional's error, so it is taken as level with them, which narrows the chemical potentials' range or fixes them.", "At a charge of −2 the defect can capture a hole from the valence-band top, which frees 2.65 eV. The energy that the atoms then give to phonons is too sensitive to the small forces that were left on the initial structure, so it isn't given, and nor is what follows from it. Any error in HSE06's gap passes into these energies. This capture is at the level (−1/−2), 2.65 eV above the valence-band top and 2.34 eV below the conduction-band bottom. That isn't among the levels above, since the state at a charge of −1 misses being stable by 0.26 eV where it comes nearest. In that state, with one unpaired electron and 47% of the atoms' spin on one Ga, it has 3 O at 1.88 to 2.02 Å, where La had 8 O at 2.36 to 2.75 Å (of which 5 O are now 2.97 to 3.52 Å away), and lies 0.6 Å off the site. The hole is taken from its band's edge, though by this method it first traps itself in this crystal, by 0.60 eV, which would lower the zero-phonon line by as much.", "Much of the conduction-band bottom lies on La, whose 4f levels r²SCAN misplaces, so the defect's levels are less sure than usual.", "By this method a hole also traps itself in the perfect crystal, by 0.60 eV, so no more than the rest of its depth binds it to the defect.", "O₂ is taken as no richer than at 1000 K and 1 bar, and all else is at 0 K. With the Fermi level less than 1.32 eV below the conduction-band bottom its energy is below zero, so it would form until it had pushed the Fermi level back.", "The charge +1 came out stable by no more than this method's error, so it may not be stable at all. An electron that might trap itself beside it wasn't sought. This Ga has no valence electron left to give once the defect's charge is 0, so at +2 the further holes are on the host's atoms. Only the nearest neighbours are listed, so longer bonds may be left out. HSE06 often makes so wide a gap too narrow, by a few tenths of an eV or, in the widest, by over 2 eV, so levels may lie further from one edge or both than is given, and one just inside the true gap may be missed. The edges' error also passes into the formation energies of charged states, and of those with a shallow or localised carrier.", "With two or more holes, this defect may have a lower structure than the search found, since the atoms around it can then bond or move in more ways than were tried. So the values that this is likeliest to change aren't given, and the others are for the structures that were found."]}, "run_times": {"this_property": ["Our DFT code, r²SCAN single point (18 atoms, 32 k-points): 14 s on 4 vCPUs (Intel Xeon).", "Our DFT code, HSE06 single point with band energies (18 atoms, 3×3×3 k-mesh, bands at 2 k-points): 72 s on 16 vCPUs (Intel Xeon).", "Our DFT code, r²SCAN single point with band energies (18 atoms, 75 k-points, bands at 4 k-points): 26 s on 4 vCPUs (Intel Xeon).", "Our DFT code, r²SCAN DFPT Γ-point phonons, permittivity and Born charges with their ground state (18 atoms, 32 k-points, further k-points of its own for the field's response): 35 s on 16 vCPUs (AMD EPYC).", "pydefect, finite-size charge corrections, 26 runs: 2 to 5 s each on 4 vCPUs, summing to 60 s.", "Our DFT code, r²SCAN single point, 7 runs (72 atoms, 1 k-point): from 33 s to 1.9 min (spin-polarised, charged cell) on 4 vCPUs (Intel Xeon), summing to 8.3 min.", "Our DFT code, r²SCAN single point with band energies (18 atoms, 75 k-points, bands at 14 k-points): 28 s on 4 vCPUs (Intel Xeon).", "Its runs, timed or not, include those on the perfect crystal, and any on an element, but not those behind its hull of competing phases."]}}